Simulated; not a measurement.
{"formula": "BaGa2I8", "space_group": "C2/m", "property": "band gap", "method": {"name": "HSE06, without phonons or spin–orbit coupling, but for the values that name the coupling", "program": "dft", "known_error": "In our tests on 31 oxides and halides of Zn, Cd, Ga, In, Ge, Sn or Sb, HSE06's gap was nearly always narrower than the measured one, by 0.55 eV on average."}, "notes": ["The change that spin–orbit coupling makes to the gap is from HSE06 made self-consistent with it.", "Coordinates of k are in the reciprocal axes of the conventional cell."], "caution": "The crystal's structure or ground state is in some doubt; see the notes after the results.", "values": {"band_gap_eV": 2.91, "gap_type": "indirect", "valence_top_at": "Γ", "conduction_bottom_at": "zone-boundary point k = (0, 0, 0.5)", "least_direct_gap_eV": 2.97, "least_direct_gap_at": "Γ", "band_gap_with_spin_orbit_eV": 2.62, "least_direct_gap_with_spin_orbit_eV": 2.68}, "structure": {"cell": {"a": 14.534, "b": 8.208, "c": 8.427, "beta": 107.69}, "sites": [["Ba", "2a", 0, 0, 0], ["Ga", "4i", 0.1994, 0, 0.6873], ["I", "4i", 0.1816, 0, 0.3734], ["I", "4i", 0.3827, 0, 0.8155], ["I", "8j", 0.1165, 0.2464, 0.771]], "relaxed_in": "r²SCAN+rVV10", "starting_structure": "a calculated one from the Open Quantum Materials Database"}, "ground_state": {"method": "r²SCAN+rVV10", "program": "dft", "energy_above_hull_meV_per_atom": 38, "band_gap_eV": 2.33, "band_gap_with_spin_orbit_eV": 2.08, "magnetic_order": "none"}, "notes_on_the_results": {"notes": ["The remaining notes are on the crystal's structure and ground state.", "The crystal's relaxation moved far from the starting structure.", "The crystal lies 38 meV per atom above another structure of this formula, one built by analogy with a form of BaAl₂Cl₈, in space group P2/c."]}, "run_times": {"this_property": ["HSE06 single point with band energies, 2 runs (11 atoms): 12 s (8 k-points, bands at 1 k-point) and 31 s (3×3×3 k-mesh, bands at 7 k-points) on 16 vCPUs (Intel Xeon).", "HSE06+SOC single point with band energies (11 atoms, 8 k-points, bands at 1 k-point): 34 s on 32 vCPUs (AMD EPYC).", "Together these used 30 vCPU-minutes."]}}